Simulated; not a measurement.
{"formula": "HfTiN", "space_group": "C2/m", "property": "relaxed structure and formation energy", "method": {"name": "r²SCAN", "program": "dft", "known_error": "On compounds other than oxides and halides in our tests, it missed measured formation enthalpies by 0.06 eV per atom and volumes by 1.6% on average. Its competing phases and elements may have used any of our builds. Put on one zero, their energies agreed within 0.13 meV per atom in nine of ten, but about one magnetic run in fifty ended in another state."}, "notes": ["A learned potential took the relaxation's first steps, and DFT finished it. No distortion of lower symmetry was looked for, except any that an order of spins or orbitals brings, so the crystal may be unstable against one.", "The values with spin–orbit coupling rest on a further run, with no atom moved. All the others leave it out.", "The hull is built from a list of measured and predicted phases of these elements, in the same method. Most of those were relaxed by a learned potential and then loosely by DFT, which in a few left the potential's cell as it was.", "In our tests the cohesive energies of 22 transition metals missed by 0.4 eV per atom on average, and a compound carries its elements' errors in proportion.", "The states at the Fermi level are averaged over about 0.1 eV.", "The formation energy is relative to hcp Hf, ω-Ti (lower in r²SCAN than its usual form) and N₂ molecules."], "structure": {"cell": {"a": 11.218, "b": 3.121, "c": 5.368, "beta": 116.99}, "sites": [["Hf", "4i", 0.1196, 0, 0.2989], ["Ti", "4i", 0.3637, 0, 0.1931], ["N", "4i", 0.2489, 0, 0.7574]], "relaxed_in": "r²SCAN", "before_relaxation": {"source": "a calculated one from the Alexandria database", "space_group": "C2/m", "cell": {"a": 10.914, "b": 3.162, "c": 5.318, "beta": 113.14}, "sites": [["Hf", "4i", 0.12, 0, 0.3135], ["Ti", "4i", 0.363, 0, 0.1744], ["N", "4i", 0.2501, 0, 0.753]]}}, "values": {"formation_energy_eV_per_atom": -1.377, "energy_above_hull_meV_per_atom": 36, "cohesive_energy_eV_per_atom": 6.65, "band_gap_eV": 0.0, "states_at_fermi_level_per_eV_per_atom": 0.77, "unenhanced_sommerfeld_coefficient_mJ_per_K2_per_mol_of_atoms": 1.81, "density_g_per_cm3": 9.53, "volume_Å3_per_atom": 13.96, "magnetic_order": "none", "formation_energy_with_spin_orbit_eV_per_atom": -1.377, "band_gap_with_spin_orbit_eV": 0.0, "states_at_fermi_level_with_spin_orbit_per_eV_per_atom": 0.78, "dimensions_of_bonding": 3, "is_polar": false, "nearest_neighbours_Å": {"Ti–N": 2.1, "Hf–N": 2.22}, "neighbours": {"Hf": "3 N (1 at 2.22 and 2 at 2.26 Å), 7 Ti at 3.04 to 3.15 Å and 5 Hf (1 at 3.11, 2 at 3.12 and 2 at 3.15 Å)", "Ti": "3 N at 2.10 Å, 5 Ti (2 at 2.90, 2 at 3.12 and 1 at 3.33 Å) and 7 Hf at 3.04 to 3.15 Å", "N": "3 Ti at 2.10 Å and 3 Hf (1 at 2.22 and 2 at 2.26 Å) [NTi₃Hf₃ octahedron, angles 87 to 96°]"}, "lowest_mixture_of_other_formulas": [{"formula": "HfTi2N2", "space_group": "Immm", "share_of_atoms": 0.417, "formation_energy_eV_per_atom": -1.675, "structure_is_from": "Alexandria"}, {"formula": "Hf3N", "space_group": "P6_322", "share_of_atoms": 0.333, "formation_energy_eV_per_atom": -1.051, "structure_is_from": "Alexandria"}, {"formula": "Ti2N", "space_group": "P4_2/mnm", "share_of_atoms": 0.25, "formation_energy_eV_per_atom": -1.458, "structure_is_from": "the Materials Project"}], "energy_above_that_mixture_meV_per_atom": 36}, "notes_on_the_results": {"notes": ["Through its 3 N, Hf shares edges with 2 Hf and 1 Ti, and corners with 2 Hf (Hf–N–Hf 87°) and 7 Ti. Through its 3 N, Ti shares edges with 1 Hf and 2 Ti, and corners with 7 Hf and 2 Ti (Ti–N–Ti 96°).", "Another structure of this formula, one from OQMD in space group Cmmm, lies 17 meV per atom below the crystal. That structure has a formation energy of −1.394 eV per atom and 13.8 Å³ per atom, and is listed with 6 atoms in its primitive cell. On its own mesh of k-points, that structure's gap is zero in r²SCAN.", "No lower state came from starting with parallel or opposed spins."]}, "run_times": {"relaxation_and_ground_state": ["The learned potential PET-MAD, first guess at the structure, which DFT may not use (6 atoms): 14 s on 4 vCPUs (AMD EPYC).", "r²SCAN single point, 8 runs (6 atoms): from 7 s (384 k-points, light settings) to 23 s (384 k-points, spin-polarised, light settings) on 4 vCPUs (AMD EPYC), summing to 2.0 min.", "r²SCAN single point, 4 runs (12 atoms, spin-polarised, light settings): from 12 s (192 k-points) to 37 s (216 k-points) on 16 vCPUs (AMD EPYC), summing to 74 s.", "r²SCAN relaxation (6 atoms, 480 k-points, 7 steps): 11 s on 16 vCPUs (AMD EPYC).", "r²SCAN single point with band energies (6 atoms, 512 k-points, bands at 798 k-points): 12 s on 16 vCPUs (AMD EPYC).", "r²SCAN single point with density of states (6 atoms, 243 k-points, 1,944-point k-mesh for the density of states): 7 s on 16 vCPUs (AMD EPYC).", "r²SCAN+SOC single point with density of states (6 atoms, 243 k-points, 1,944-point k-mesh for the density of states): 22 s on 16 vCPUs (AMD EPYC).", "Together these used 42 vCPU-minutes."]}}